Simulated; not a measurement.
{"formula": "CaC2O2N2", "space_group": "R3c", "property": "Seebeck coefficient against doping and temperature", "of": {"carriers": "holes"}, "method": {"name": "Boltzmann equation at a constant relaxation time, on r²SCAN's bands with spin–orbit coupling", "program": "The DFT code and BoltzTraP2 26.3.1", "known_error": "In our only tests with gaps over 1 eV in r²SCAN, on three oxides and TiCoSb, whose gaps reach 2.2 eV, it fell short of all 14 measured coefficients, typically by a third."}, "notes": ["BoltzTraP2 interpolated the bands from 58 k-points that symmetry leaves distinct, and misses further points near the edges by about 1 meV.", "Each mass is that of one parabolic band with as many holes and the same conductivity or Seebeck coefficient.", "While one sign of carrier conducts, the coefficient depends on how the relaxation time changes with energy, and not on its length. The second set of values has scattering in proportion to the density of states, which in doped crystals missed measurements by more, nearly always falling short, and sometimes had the wrong sign.", "Doping only moves the Fermi level in the static crystal's bands, which is crude at 10²¹ per cm³. Phonon drag and polarons are left out, and whether the crystal can be so doped or so heated isn't calculated.", "The remaining notes are on the crystal's structure and ground state.", "The gap in r²SCAN is typically 20 to 30% too narrow, by our tests."], "caution": "Some of these results are doubtful; see the notes after them.", "structure": {"cell": {"a": 11.503, "c": 12.074}, "sites": [["Ca", "18b", 0.0063, 0.3585, 0], ["C", "18b", 0.122, 0.0158, 0.1428], ["C", "18b", 0.1307, 0.0441, 0.883], ["O", "18b", 0.1261, 0.4242, 0.8152], ["O", "18b", 0.1663, 0.4086, 0.5448], ["N", "18b", 0.0165, 0.1263, 0.6417], ["N", "18b", 0.0461, 0.1353, 0.3842]], "relaxed_in": "r²SCAN", "starting_structure": "a calculated one from the Materials Project"}, "values": {"net_doping_per_cm3": [1e+18, 1e+19, 1e+20, 1e+21], "seebeck_coefficient_microvolt_per_K": {"300 K": [768, 569, 371, 172], "600 K": [792, 593, 394, 190], "900 K": [810, 611, 412, 210]}, "seebeck_coefficient_with_scattering_by_density_of_states_microvolt_per_K": {"300 K": [738, 540, 344, 162], "600 K": [791, 593, 394, 194], "900 K": [823, 625, 426, 227]}, "seebeck_coefficient_by_axis_microvolt_per_K": {"a": {"300 K": [715, 516, 318, 119], "600 K": [758, 560, 361, 158], "900 K": [788, 590, 391, 192]}, "c": {"300 K": [773, 575, 376, 176], "600 K": [794, 596, 397, 192], "900 K": [811, 613, 414, 211]}}, "conductivity_over_relaxation_time_1e18_per_ohm_m_s": {"300 K": [0.0078, 0.078, 0.78, 7.5], "600 K": [0.0059, 0.059, 0.59, 5.5], "900 K": [0.0046, 0.046, 0.46, 4.3]}, "conductivity_over_relaxation_time_by_axis_1e18_per_ohm_m_s": {"a": {"300 K": [0.0011, 0.011, 0.11, 0.84], "600 K": [0.00059, 0.0059, 0.058, 0.49], "900 K": [0.0004, 0.004, 0.04, 0.35]}, "c": {"300 K": [0.021, 0.21, 2.1, 21], "600 K": [0.017, 0.17, 1.6, 16], "900 K": [0.013, 0.13, 1.3, 12]}}, "fermi_level_below_the_valence_band_top_eV": {"300 K": [-0.17, -0.11, -0.05, 0.02], "600 K": [-0.39, -0.27, -0.15, -0.02], "900 K": [-0.62, -0.44, -0.26, -0.07]}, "conductivity_mass_in_electron_masses": {"300 K": [3.6, 3.6, 3.6, 3.8], "600 K": [4.8, 4.8, 4.8, 5.1], "900 K": [6.1, 6.1, 6.1, 6.5]}, "seebeck_mass_in_electron_masses": {"300 K": [8.4, 8.4, 8.3, 7.5], "600 K": [5.0, 5.0, 5.0, 4.4], "900 K": [3.9, 3.9, 3.8, 3.5]}, "highest_power_factor_over_relaxation_time_1e10_W_per_m_K2_s": {"300 K": 22, "600 K": 20, "900 K": 19}, "doping_at_that_power_factor_per_cm3": {"300 K": 9e+20, "600 K": 9e+20, "900 K": 1e+21}, "seebeck_coefficient_at_that_power_factor_microvolt_per_K": {"300 K": 186, "600 K": 200, "900 K": 210}, "gap_of_these_bands_eV": 4.31}, "ground_state": {"method": "r²SCAN", "program": "dft", "energy_above_hull_meV_per_atom": 6, "magnetic_order": "none"}, "notes_on_the_results": {"notes": ["The bands have a gap of 4.31 eV, against a gap of 4.31 eV without spin–orbit coupling.", "Within 0.3 eV of their top, the valence bands have maxima at Γ (one valley, shared by 2 bands), at the zone-boundary point k = (0, 1, 0.5) (one valley, 0.25 eV lower) and at the zone-boundary point k = (0, 1, 0.5) (one valley, 0.29 eV lower). Here k is in the reciprocal axes of the conventional cell. Valleys with a barrier of under 15 meV between them count as one.", "The values without an axis are for grains of all orientations side by side. It can conduct under 5% as well in the plane of a and b as it does at best, so the coefficient there is of little use.", "The highest power factor is sought among the dopings of 10¹⁷ to 10²¹ per cm³ that give the coefficient the carriers' own sign, and leave the Fermi level within 0.5 eV of the gap. At 900 K it is still rising at one of those limits."]}, "run_times": {"this_property": ["r²SCAN+SOC single point with band energies, 2 runs (42 atoms, 3×3×3 k-mesh): 66 s (bands at 16 k-points) and 2.9 min (bands at 62 k-points) on 16 vCPUs (Intel Xeon).", "BoltzTraP2, band interpolation and Boltzmann transport (42 atoms, 50 bands, 58 irreducible k-points): 8 s on 4 vCPUs (AMD EPYC).", "BoltzTraP2, band interpolation and search for valleys (42 atoms, 50 bands, 58 irreducible k-points): 3 s on 4 vCPUs (AMD EPYC).", "Together these used 64 vCPU-minutes."]}}